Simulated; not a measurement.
{"material": "amorphous SiO₂/largely crystalline HfO₂ with an oxide layer of 75% B and 25% Ce", "family": "dipole layers between amorphous silica and largely crystalline hafnia", "design": {"dopant": "B", "codopant": "Ce", "share": 25}, "added_cations_1e14_per_cm2": {"B": 5.44, "Ce": 1.81}, "method": "Learned potentials made this structure. NEP89 quenched the two films, and PET-MAD relaxed them, and then, with every mass set to 25 u, melted the middle of the stack at 5000 K, held it at 3200 K for 4.5 ps, cooled it to 1400 K in 9 ps and then to 100 K, and relaxed it. r²SCAN at 500 eV (PAW, Γ point, dipole correction) then relaxed it for up to 12 steps, towards 0.12 eV/Å. Atoms tagged 0 stayed where the potentials put them, and those tagged 2 moved as one body. The undoped stacks' and crystalline oxides' values were calculated beforehand in the DFT code, with the same PAW files. A threshold shift is the vacuum step of a blank, which is the same stack with a layer of HfO₂, less this stack's.", "check_against_measurements": "This method missed its check: for six elements, differences between mean shifts were 0.32 V off, where 0.25 was allowed and predicting no change gives 0.44. That supports a large change's direction, and not its size. The other quantities are unchecked. No measured shift was compared for B. No measured shift was compared for Ce.", "limits": "There is no silicon channel, gate metal or fixed charge, and the layer was put at the interface by hand. The potentials have no explicit long-range electrostatics. PET-MAD's energies favour large dipoles more than r²SCAN's do, so it probably exaggerates differences between layers. The slab's free faces can set its gap. The melt's height is fixed by an assumed volume for each oxide, which the added thickness mostly repeats.", "note": "This is one small glass. Its step scatters from glass to glass by 0.6 to 1.2 V, depending on the layer, so only the mean of many is a prediction. A state's shares are as the DFT code divides it among the atoms, and another division would give other shares.", "zero_of_the_shifts": "The blank only adds HfO₂ to HfO₂, which should shift nothing, yet its vacuum step lies 0.26 ± 0.05 V from that of the stack with no layer, for an unknown cause. So the zero of these shifts is unsure by about that much, and those from the blank were mostly more negative than the measured ones.", "threshold_shift_of_all_cells_V": {"mean": -0.508, "standard_error": 0.073, "cells": 122, "mean_from_the_stack_with_no_layer": -0.241}, "r2SCAN": {"vacuum_step_hafnia_less_silica_eV": -0.985, "slab_gap_eV": 1.054, "highest_filled_state_shares": {"Si": 0.0, "O": 0.95, "Hf": 0.05, "B": 0.0, "Ce": 0.0}, "lowest_empty_state_shares": {"Si": 0.0, "O": 0.03, "Hf": 0.0, "B": 0.0, "Ce": 0.97}, "threshold_shift_V": -0.523, "largest_force_left_eV_per_angstrom": 0.524, "dopants": {"B": {"effective_coordination_number": 3.11, "oxygen_bond_angstrom": 1.389, "share_of_its_oxygens_on_Si": 0.32, "share_of_its_oxygens_on_Hf": 0.63}, "Ce": {"effective_coordination_number": 3.85, "oxygen_bond_angstrom": 2.132, "share_of_its_oxygens_on_Si": 0.5, "share_of_its_oxygens_on_Hf": 0.38}}, "Si_O_Si_bridges": 42, "oxygens_on_one_Si": 12, "O_O_bonds": 0}, "structure_from_the_learned_potentials": {"cell_angstrom": [10.5, 10.5, 29.0], "elements": "Si O O O O O O Si O Si O O Si O Si Si O O O O O O O Si O Si Si Si O Si O O Si O Si O O O Si Si O O O O O O Si Si O O O O O O Si Si O O O O O Si Si O O O O Si O Si O Si O Hf Hf O Hf Hf Hf O O Hf Hf O O Hf Hf O Hf O O O O O O O Hf O Hf Hf O O O Hf O O O O O O Hf O O Hf O O O Hf O O O Hf O O O Hf O Hf O O O O O O O Hf Hf O Hf Hf O O O O O B O O O Ce B O O O O O O O O B Ce B O B B", "tags": "000101010101000101100110101010011100000101101001111000110010110010111110122221212221221211212122211112212211221111111222222112211121212112212111111111111111111111111", "positions_angstrom": [[4.192, 7.309, 6.322], [10.113, 2.678, 6.998], [5.676, 0.878, 5.2], [4.295, 4.564, 12.291], [7.445, 2.252, 6.705], [5.654, 8.548, 12.969], [2.158, 2.069, 6.476], [4.528, 8.597, 11.771], [2.629, 6.923, 6.094], [1.463, 2.612, 13.949], [1.363, 6.406, 8.422], [2.336, 5.471, 10.677], [7.486, 5.762, 8.656], [6.693, 7.176, 8.543], [5.198, 10.013, 6.019], [8.435, 0.345, 9.875], [8.448, 8.192, 6.455], [7.753, 5.026, 10.077], [8.808, 5.015, 12.491], [10.499, 6.681, 6.055], [5.989, 3.708, 5.332], [3.732, 3.338, 10.13], [0.875, 7.693, 10.825], [3.377, 1.341, 7.272], [1.478, 9.388, 12.737], [1.363, 6.176, 6.794], [0.005, 1.842, 11.354], [5.959, 2.256, 6.082], [3.638, 9.956, 11.87], [1.162, 3.162, 7.158], [6.44, 9.789, 7.04], [9.633, 3.102, 10.858], [1.108, 6.286, 10.02], [9.738, 0.465, 10.892], [8.837, 1.728, 7.302], [5.156, 6.067, 5.962], [8.263, 9.516, 8.858], [6.666, 4.734, 7.702], [5.213, 7.354, 9.16], [0.78, 5.729, 14.499], [4.788, 8.552, 5.416], [5.252, 2.062, 12.101], [4.799, 5.903, 9.892], [4.737, 2.256, 7.182], [7.132, 0.614, 10.82], [1.644, 3.34, 8.713], [6.424, 5.077, 6.108], [6.715, 1.346, 12.226], [6.6, 0.207, 13.355], [5.555, 3.361, 14.304], [3.032, 2.569, 13.549], [8.926, 6.031, 7.973], [8.643, 1.626, 8.91], [3.774, 10.405, 6.688], [4.501, 3.12, 13.064], [9.092, 4.632, 10.947], [4.245, 7.67, 7.919], [7.83, 5.786, 5.607], [5.166, 8.496, 10.29], [1.404, 4.589, 6.471], [1.054, 4.173, 14.1], [0.653, 8.021, 12.407], [8.938, 6.659, 6.462], [8.978, 0.225, 6.69], [0.326, 1.989, 12.949], [2.813, 1.052, 8.769], [10.266, 5.483, 10.295], [2.496, 2.379, 9.675], [1.543, 1.858, 10.845], [3.826, 4.877, 10.724], [7.776, 2.42, 12.804], [8.029, 9.513, 7.248], [8.762, 8.128, 16.666], [9.534, 1.526, 23.374], [4.286, 9.359, 22.273], [0.787, 7.92, 23.797], [6.034, 1.524, 23.374], [7.907, 3.576, 18.194], [9.534, 6.775, 23.372], [5.988, 9.825, 18.004], [2.536, 8.243, 21.98], [7.783, 9.362, 22.276], [2.535, 6.772, 23.37], [4.302, 4.507, 20.194], [0.781, 5.48, 23.739], [0.785, 4.109, 22.271], [0.035, 6.965, 16.936], [7.78, 5.482, 23.746], [2.482, 5.734, 19.638], [4.733, 2.833, 16.492], [7.786, 2.674, 23.8], [7.711, 7.05, 19.889], [6.035, 2.995, 21.984], [2.829, 10.266, 17.798], [7.786, 7.924, 23.8], [4.284, 7.92, 23.798], [7.783, 4.112, 22.274], [3.65, 8.406, 16.257], [9.175, 8.988, 14.865], [5.99, 0.501, 19.657], [7.598, 9.741, 20.029], [2.535, 2.992, 21.979], [4.282, 2.671, 23.798], [9.458, 6.028, 19.816], [7.78, 0.233, 23.748], [9.523, 0.273, 21.789], [7.029, 3.501, 16.133], [3.645, 7.358, 12.267], [0.787, 2.671, 23.798], [2.53, 0.268, 21.788], [2.259, 9.83, 15.937], [7.87, 4.51, 20.039], [9.439, 5.471, 17.881], [4.352, 3.384, 18.389], [1.674, 7.42, 18.3], [7.224, 8.878, 14.648], [1.246, 1.967, 19.446], [0.785, 9.359, 22.272], [9.533, 8.247, 21.985], [6.03, 0.272, 21.788], [0.781, 0.23, 23.741], [4.284, 4.11, 22.271], [2.531, 5.518, 21.787], [6.82, 2.079, 18.813], [9.914, 7.937, 18.827], [6.035, 6.772, 23.373], [6.029, 5.521, 21.786], [4.351, 8.553, 18.197], [9.705, 2.846, 18.644], [0.815, 6.866, 20.347], [4.285, 0.229, 23.744], [6.0, 4.615, 18.235], [6.036, 8.245, 21.985], [4.259, 9.646, 20.037], [9.522, 5.522, 21.787], [5.931, 5.943, 19.68], [2.448, 0.44, 19.676], [9.534, 2.996, 21.985], [2.535, 1.523, 23.371], [7.693, 8.497, 18.434], [4.284, 5.478, 23.743], [6.043, 7.368, 18.099], [1.152, 9.292, 19.97], [1.146, 1.586, 15.254], [0.624, 4.239, 20.025], [0.811, 8.009, 19.404], [9.792, 6.007, 15.094], [0.649, 8.718, 15.801], [1.206, 6.691, 13.246], [8.273, 3.933, 14.226], [6.498, 9.392, 13.652], [4.154, 1.666, 19.441], [9.563, 2.742, 15.461], [3.141, 10.156, 14.187], [1.724, 6.174, 15.738], [5.252, 5.932, 15.128], [9.703, 8.345, 13.035], [9.544, 0.376, 15.242], [4.083, 6.975, 19.529], [2.744, 9.868, 12.917], [3.875, 6.888, 14.438], [10.179, 1.551, 15.345], [2.734, 4.464, 18.149], [5.724, 3.242, 15.699], [0.35, 2.998, 19.346]]}, "structure_after_r2SCAN": {"cell_angstrom": [10.5, 10.5, 29.0], "elements": "Si O O O O O O Si O Si O O Si O Si Si O O O O O O O Si O Si Si Si O Si O O Si O Si O O O Si Si O O O O O O Si Si O O O O O O Si Si O O O O O Si Si O O O O Si O Si O Si O Hf Hf O Hf Hf Hf O O Hf Hf O O Hf Hf O Hf O O O O O O O Hf O Hf Hf O O O Hf O O O O O O Hf O O Hf O O O Hf O O O Hf O O O Hf O Hf O O O O O O O Hf Hf O Hf Hf O O O O O B O O O Ce B O O O O O O O O B Ce B O B B", "tags": "000101010101000101100110101010011100000101101001111000110010110010111110122221212221221211212122211112212211221111111222222112211121212112212111111111111111111111111", "positions_angstrom": [[4.192, 7.309, 6.322], [10.113, 2.678, 6.998], [5.676, 0.878, 5.2], [4.223, 4.508, 12.253], [7.445, 2.252, 6.705], [6.249, 8.607, 12.767], [2.158, 2.069, 6.476], [4.871, 8.508, 11.916], [2.629, 6.923, 6.094], [1.422, 2.435, 13.781], [1.363, 6.406, 8.422], [2.393, 5.577, 10.66], [7.486, 5.762, 8.656], [6.693, 7.176, 8.543], [5.198, 10.013, 6.019], [8.445, 0.33, 9.862], [8.448, 8.192, 6.455], [7.803, 4.988, 10.045], [8.804, 5.018, 12.453], [10.499, 6.681, 6.055], [5.989, 3.708, 5.332], [3.717, 3.349, 10.09], [1.005, 7.811, 10.823], [3.377, 1.341, 7.272], [1.891, 8.998, 13.167], [1.363, 6.176, 6.794], [0.01, 1.773, 11.325], [5.959, 2.256, 6.082], [3.873, 9.778, 12.075], [1.162, 3.162, 7.158], [6.44, 9.789, 7.04], [9.701, 3.098, 10.878], [1.134, 6.367, 10.028], [9.789, 0.409, 10.794], [8.837, 1.728, 7.302], [5.156, 6.067, 5.962], [8.263, 9.516, 8.858], [6.666, 4.734, 7.702], [5.213, 7.354, 9.16], [0.898, 5.456, 14.193], [4.788, 8.552, 5.416], [5.266, 2.097, 11.9], [4.844, 5.874, 9.87], [4.737, 2.256, 7.182], [7.184, 0.564, 10.86], [1.644, 3.34, 8.713], [6.424, 5.077, 6.108], [6.71, 1.394, 12.189], [6.386, 0.376, 13.388], [5.2, 3.372, 14.262], [2.959, 2.314, 13.266], [8.926, 6.031, 7.973], [8.643, 1.626, 8.91], [3.774, 10.405, 6.688], [4.378, 2.976, 12.897], [9.142, 4.632, 10.936], [4.245, 7.67, 7.919], [7.83, 5.786, 5.607], [5.167, 8.433, 10.328], [1.404, 4.589, 6.471], [1.027, 3.982, 13.559], [0.805, 7.979, 12.447], [8.938, 6.659, 6.462], [8.978, 0.225, 6.69], [0.282, 1.636, 12.921], [2.813, 1.052, 8.769], [10.305, 5.553, 10.339], [2.486, 2.373, 9.666], [1.555, 1.855, 10.842], [3.823, 4.879, 10.662], [7.744, 2.484, 12.748], [8.029, 9.513, 7.248], [8.851, 7.742, 16.435], [9.648, 0.895, 23.087], [4.4, 8.729, 21.986], [0.902, 7.29, 23.51], [6.149, 0.894, 23.088], [8.056, 2.908, 17.799], [9.648, 6.145, 23.086], [6.116, 9.155, 17.773], [2.65, 7.612, 21.694], [7.898, 8.732, 21.989], [2.65, 6.141, 23.083], [4.417, 3.844, 19.914], [0.896, 4.849, 23.453], [0.899, 3.478, 21.984], [0.126, 6.471, 16.676], [7.894, 4.851, 23.46], [2.595, 5.11, 19.364], [4.746, 2.105, 16.26], [7.9, 2.044, 23.513], [7.832, 6.417, 19.658], [6.15, 2.364, 21.698], [3.004, 9.483, 17.538], [7.9, 7.293, 23.514], [4.399, 7.29, 23.512], [7.898, 3.481, 21.987], [4.025, 7.605, 15.93], [9.402, 9.015, 14.94], [6.132, -0.118, 19.381], [7.732, 9.127, 19.772], [2.649, 2.362, 21.692], [4.397, 2.041, 23.512], [9.572, 5.374, 19.521], [7.894, -0.398, 23.462], [9.637, -0.358, 21.502], [6.953, 2.933, 15.814], [4.169, 7.21, 12.606], [0.902, 2.04, 23.511], [2.645, -0.363, 21.501], [2.591, 8.945, 15.709], [7.963, 3.87, 19.692], [9.469, 4.915, 17.56], [4.42, 2.728, 18.139], [1.812, 6.815, 18.04], [7.499, 9.264, 14.643], [1.411, 1.342, 19.131], [0.9, 8.728, 21.985], [9.648, 7.616, 21.698], [6.144, -0.359, 21.502], [0.896, -0.401, 23.455], [4.399, 3.479, 21.985], [2.646, 4.887, 21.5], [7.006, 1.413, 18.499], [10.031, 7.31, 18.579], [6.15, 6.142, 23.086], [6.143, 4.89, 21.5], [4.524, 7.87, 17.995], [9.846, 2.238, 18.373], [0.93, 6.228, 20.075], [4.4, -0.401, 23.457], [6.082, 3.926, 17.93], [6.15, 7.615, 21.698], [4.386, 8.993, 19.779], [9.637, 4.891, 21.501], [6.102, 5.244, 19.392], [2.576, -0.217, 19.396], [9.649, 2.366, 21.698], [2.649, 0.892, 23.085], [7.816, 7.868, 18.207], [4.399, 4.848, 23.456], [6.197, 6.674, 17.809], [1.272, 8.658, 19.705], [1.181, 1.838, 15.256], [0.775, 3.609, 19.733], [0.934, 7.374, 19.152], [9.918, 5.648, 14.873], [0.734, 8.242, 15.695], [1.156, 6.502, 13.005], [8.261, 4.01, 14.214], [6.723, 9.583, 13.615], [4.282, 0.988, 19.159], [9.445, 2.64, 15.588], [3.425, 10.196, 14.393], [1.858, 5.728, 15.45], [6.582, 5.723, 14.436], [9.918, 8.516, 13.055], [9.933, 0.282, 15.607], [4.242, 6.31, 19.286], [3.062, 9.728, 13.169], [4.721, 6.03, 14.326], [10.304, 1.585, 15.52], [2.872, 3.888, 17.846], [5.646, 2.728, 15.489], [0.501, 2.374, 19.052]]}, "run_times": ["melt and quench of 2 cells with the learned potential PET-MAD, 64 runs (165 atoms): 2,127 to 4,550 s each on 4 vCPUs (AMD EPYC, Intel Xeon).", "r²SCAN relaxation, 126 runs (165 atoms): 375 to 9,217 s each on 16 vCPUs (AMD EPYC, Intel Xeon).", "HSE06 single point, 3 runs (165 atoms): 893 to 955 s each on 16 vCPUs (Intel Xeon).", "r²SCAN relaxation, with no result as it passed its time limit: 21,604 s on 16 vCPUs (Intel Xeon)."]}